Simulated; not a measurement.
{"formula": "Na5CuO2Te", "space_group": "P4/mmm", "property": "refractive index and optical absorption", "method": {"name": "r²SCAN by independent particles, moved to HSE06's gap, without excitons, local fields, phonons or spin–orbit coupling", "program": "dft", "known_error": "In our tests on 54 crystals with direct gaps over 1.2 eV, it missed the refractive index measured below the gap by 3% on average, while Abbe numbers were about a quarter too high, and absorption near the edge was often only half the measured."}, "notes": ["If p, d or f levels of Te form a band edge, spin–orbit coupling mixes them, which can brighten a weak or forbidden transition, though not one that parity forbids.", "The onsets share the error of HSE06's gap. In our tests on 80 compounds of Cu or Ag, HSE06 missed the measured gap by 0.35 eV on average, and was usually too narrow.", "The remaining notes are on the crystal's structure and ground state.", "r²SCAN puts Cu's and Ag's filled d levels too high, so such a compound's gap is typically 0.6 to 1.1 eV too narrow, and can close."], "caution": "Some of these results are doubtful; see the notes after them.", "values": {"refractive_index_at_long_wavelengths": 1.88, "electronic_permittivity": 3.55, "refractive_index_at_589_nm": 1.98, "refractive_index_at_589_nm_by_polarisation": {"across c": 1.96, "along c": 2.0}, "birefringence_at_long_wavelengths": 0.035, "birefringence_at_589_nm": 0.039, "abbe_number": 12, "onset_of_direct_absorption_at_1_per_μm_eV": 3.04, "onset_above_band_gap_eV": 0.37, "onset_of_direct_absorption_at_10_per_μm_eV": 4.18, "direct_absorption_at_589_nm_per_μm": 0, "efficiency_of_an_ideal_solar_cell_0.5_μm_thick_by_direct_absorption_percent": 3.6}, "structure": {"cell": {"a": 4.699, "c": 8.32}, "sites": [["Na", "1a", 0, 0, 0], ["Na", "4i", 0, 0.5, 0.2581], ["Cu", "1b", 0, 0, 0.5], ["O", "2g", 0, 0, 0.2857], ["Te", "1c", 0.5, 0.5, 0]], "relaxed_in": "r²SCAN", "starting_structure": "a calculated one, made by putting other elements into a structure from the Materials Project or the Crystallography Open Database and relaxing it with the learned potential PET-OMat"}, "ground_state": {"method": "r²SCAN", "program": "dft", "energy_above_hull_meV_per_atom": 0, "magnetic_order": "none"}, "notes_on_the_results": {"notes": ["Every transition is moved up by 0.86 eV, which makes the least direct gap 2.88 eV, as in HSE06. The band gap in HSE06 is 2.67 eV, and without phonons nothing is absorbed between the two.", "The transition across r²SCAN's least direct gap, at X, is forbidden or nearly so: its Kane energy 2|p|²/m is under 0.01 eV. The first transition at that point whose mean Kane energy is 1 eV or more lies 1.27 eV higher.", "The polarisations' onsets lie close together: their spread, from where one reaches 1 per μm to where all do, is 0.02 eV.", "Up to 10 eV, the mean ε₂, smoothed by 0.1 eV, has peaks of 0.75 at 3.5 eV, 6.0 at 4.5 eV, 6.5 at 6.4 eV and 4.4 at 8.2 eV.", "Sunlight (AM1.5G) offers 4.3 mA/cm² above the band gap of 2.67 eV, of which a film 500 nm thick on a mirror, with no reflection at its front, absorbs 1.7 by direct transitions. With only the radiative loss of a perfect absorber with that gap, a film's efficiency would be 3.6%.", "Spin–orbit coupling, which is left out, narrows the least direct gap by 0.25 eV, and may move the onsets by as much. The Abbe number would be lower, with the edge so near to blue light."]}, "run_times": {"this_property": ["HSE06 single point with band energies (9 atoms, 75 k-points, bands at 6 k-points): 13 s on 16 vCPUs (Intel Xeon).", "r²SCAN single point with independent-particle optics (9 atoms, 100 k-points, 50-point k-mesh for the optics, 82 bands, k·p interpolation between the k-points): 50 s on 4 vCPUs (Intel Xeon).", "r²SCAN single point with independent-particle optics (9 atoms, 100 k-points, 1 k-point for the optics, 16 empty bands): 13 s on 4 vCPUs (Intel Xeon).", "Together these used 7.7 vCPU-minutes."]}}